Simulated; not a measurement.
{"material": "amorphous SiO₂/largely crystalline HfO₂ with an oxide layer of 75% In and 25% V", "family": "dipole layers between amorphous silica and largely crystalline hafnia", "design": {"dopant": "In", "codopant": "V", "share": 25}, "added_cations_1e14_per_cm2": {"In": 5.44, "V": 1.81}, "method": "Learned potentials made this structure. NEP89 quenched the two films, and PET-MAD relaxed them, and then, with every mass set to 25 u, melted the middle of the stack at 5000 K, held it at 3200 K for 4.5 ps, cooled it to 1400 K in 9 ps and then to 100 K, and relaxed it. r²SCAN at 500 eV (PAW, Γ point, dipole correction) then relaxed it for up to 12 steps, towards 0.12 eV/Å. Atoms tagged 0 stayed where the potentials put them, and those tagged 2 moved as one body. The undoped stacks' and crystalline oxides' values were calculated beforehand in the DFT code, with the same PAW files. A threshold shift is the vacuum step of a blank, which is the same stack with a layer of HfO₂, less this stack's.", "check_against_measurements": "This method missed its check: for six elements, differences between mean shifts were 0.32 V off, where 0.25 was allowed and predicting no change gives 0.44. That supports a large change's direction, and not its size. The other quantities are unchecked. No measured shift was compared for In. No measured shift was compared for V.", "limits": "There is no silicon channel, gate metal or fixed charge, and the layer was put at the interface by hand. The potentials have no explicit long-range electrostatics. PET-MAD's energies favour large dipoles more than r²SCAN's do, so it probably exaggerates differences between layers. The slab's free faces can set its gap. The melt's height is fixed by an assumed volume for each oxide, which the added thickness mostly repeats.", "note": "This is one small glass. Its step scatters from glass to glass by 0.6 to 1.2 V, depending on the layer, so only the mean of many is a prediction. A state's shares are as the DFT code divides it among the atoms, and another division would give other shares.", "zero_of_the_shifts": "The blank only adds HfO₂ to HfO₂, which should shift nothing, yet its vacuum step lies 0.26 ± 0.05 V from that of the stack with no layer, for an unknown cause. So the zero of these shifts is unsure by about that much, and those from the blank were mostly more negative than the measured ones. This layer's mean shift is negative from the blank and positive from the stack with no layer, so the calculation doesn't show which way it moves a threshold.", "threshold_shift_of_all_cells_V": {"mean": -0.093, "standard_error": 0.066, "cells": 123, "mean_from_the_stack_with_no_layer": 0.174}, "r2SCAN": {"vacuum_step_hafnia_less_silica_eV": -1.719, "slab_gap_eV": 2.628, "highest_filled_state_shares": {"O": 0.95, "Si": 0.04, "Hf": 0.0, "V": 0.0, "In": 0.01}, "lowest_empty_state_shares": {"O": 0.31, "Si": 0.01, "Hf": 0.01, "V": 0.56, "In": 0.11}, "threshold_shift_V": -0.138, "largest_force_left_eV_per_angstrom": 0.092, "dopants": {"In": {"effective_coordination_number": 4.89, "oxygen_bond_angstrom": 2.131, "share_of_its_oxygens_on_Si": 0.4, "share_of_its_oxygens_on_Hf": 0.57}, "V": {"effective_coordination_number": 3.82, "oxygen_bond_angstrom": 1.706, "share_of_its_oxygens_on_Si": 0.12, "share_of_its_oxygens_on_Hf": 0.38}}, "Si_O_Si_bridges": 44, "oxygens_on_one_Si": 9, "O_O_bonds": 0}, "structure_from_the_learned_potentials": {"cell_angstrom": [10.5, 10.5, 29.0], "elements": "O O Si O Si O O O O O Si Si O O O O O O O Si O O Si O O O O O Si O O O O Si O Si O Si O O Si O O O Si O O O Si O Si Si Si Si Si O O O O O O O O O Si Si Si Si O Si O Si Hf O O O Hf Hf O O O O O O Hf Hf O O O O O O O O O O O O O O O Hf Hf O O Hf Hf O O Hf Hf O O O Hf O O Hf Hf Hf O Hf O O O O O Hf O O Hf Hf O Hf O O O O Hf Hf O O Hf Hf V O O O O In V O In O O O In O O O O O In In In O", "tags": "0001001101111000001110110011010100000101011001001011111111001111100000001122122121212221211112212222221121111222212211221121211222112111121211121111111111111111111111", "positions_angstrom": [[3.497, 2.172, 6.116], [4.709, 10.22, 8.443], [0.591, 2.062, 8.478], [7.307, 2.467, 8.956], [2.102, 1.363, 6.126], [1.678, 7.81, 5.018], [0.624, 1.888, 10.085], [2.224, 3.947, 10.44], [9.574, 1.588, 8.134], [8.664, 0.521, 10.334], [7.091, 3.952, 9.446], [9.431, 4.945, 11.029], [6.171, 3.946, 10.758], [1.025, 2.388, 5.461], [9.637, 4.157, 6.209], [4.038, 8.484, 5.67], [7.383, 0.137, 8.085], [5.687, 0.768, 6.276], [4.002, 6.01, 10.45], [5.672, 3.608, 12.25], [10.364, 6.098, 10.273], [10.448, 8.305, 8.751], [4.699, 1.043, 9.455], [8.601, 4.37, 9.809], [1.365, 6.654, 7.399], [8.922, 6.267, 7.83], [8.168, 7.481, 10.082], [2.344, 7.811, 9.691], [2.509, 8.99, 5.776], [9.547, 9.22, 12.177], [2.26, 10.498, 5.251], [3.513, 1.575, 10.428], [4.19, 7.248, 8.047], [8.236, 1.189, 8.953], [9.948, 6.637, 5.483], [6.011, 10.142, 7.417], [7.526, 5.428, 5.789], [3.975, 7.395, 9.676], [5.747, 3.474, 6.191], [4.769, 8.42, 10.685], [4.978, 2.168, 6.731], [7.991, 6.693, 14.258], [10.362, 3.853, 11.733], [4.911, 2.234, 8.374], [9.001, 5.64, 6.338], [6.252, 7.97, 12.994], [5.216, 6.1, 6.151], [1.629, 1.094, 7.675], [0.401, 2.31, 11.636], [0.963, 3.523, 7.838], [4.837, 8.496, 12.346], [9.408, 7.088, 9.172], [5.996, 0.629, 12.132], [2.968, 2.839, 11.316], [7.902, 5.101, 13.852], [4.054, 3.657, 12.244], [3.647, 7.656, 13.061], [1.852, 2.221, 12.352], [6.573, 4.87, 8.244], [2.074, 9.091, 7.329], [7.444, 0.073, 12.574], [5.898, 0.757, 10.513], [9.846, 1.379, 12.432], [4.839, 10.117, 12.65], [8.923, 0.145, 11.881], [6.244, 4.941, 6.637], [4.938, 7.596, 6.679], [1.471, 7.997, 8.324], [6.199, 8.6, 6.951], [1.042, 6.544, 5.8], [1.518, 5.007, 5.516], [0.704, 3.779, 6.236], [8.376, 6.554, 18.558], [5.218, 2.004, 16.082], [6.29, 6.547, 22.166], [9.79, 4.024, 21.977], [6.132, 3.913, 19.713], [8.039, 5.432, 22.459], [8.035, 9.311, 23.912], [4.882, 8.089, 19.113], [6.29, 4.022, 21.975], [9.556, 4.644, 14.211], [2.789, 6.546, 22.168], [7.891, 8.042, 19.847], [4.539, 5.432, 22.458], [1.038, 0.184, 22.444], [8.042, 6.872, 23.979], [2.246, 2.137, 16.807], [9.788, 1.303, 22.158], [3.316, 10.494, 18.121], [9.482, 2.066, 17.173], [8.179, 2.705, 19.98], [2.74, 4.586, 18.144], [4.537, 9.312, 23.916], [4.539, 6.871, 23.982], [4.588, 2.757, 19.753], [6.286, 9.275, 21.963], [4.537, 4.058, 23.928], [9.789, 6.549, 22.157], [4.537, 1.616, 23.973], [9.789, 9.278, 21.961], [6.29, 8.021, 23.549], [6.53, 7.668, 15.32], [4.606, 10.363, 20.423], [2.789, 9.272, 21.962], [5.79, 3.917, 16.324], [9.896, 3.925, 19.847], [10.105, 7.623, 18.594], [8.001, 0.033, 20.325], [1.038, 5.432, 22.457], [9.789, 8.02, 23.544], [1.04, 4.058, 23.929], [1.038, 1.615, 23.975], [6.41, 0.114, 18.212], [2.789, 8.021, 23.55], [2.788, 1.299, 22.157], [0.406, 6.965, 15.494], [8.034, 1.408, 18.514], [9.789, 2.765, 23.557], [6.288, 2.765, 23.555], [4.546, 5.395, 20.298], [4.877, 0.282, 16.905], [8.038, 4.058, 23.931], [5.445, 6.088, 15.421], [2.787, 4.022, 21.974], [3.022, 6.897, 16.653], [1.176, 9.568, 16.93], [4.537, 0.183, 22.443], [1.034, 6.871, 23.979], [6.288, 1.299, 22.161], [9.653, 9.221, 19.853], [3.99, 6.347, 18.58], [8.038, 1.616, 23.977], [2.964, 9.385, 19.728], [1.077, 10.096, 20.157], [9.503, 4.905, 18.051], [0.989, 5.012, 20.386], [1.037, 9.311, 23.915], [1.212, 7.727, 17.233], [8.039, 0.186, 22.444], [5.406, 9.274, 15.769], [7.994, 5.293, 20.185], [6.278, 9.334, 19.867], [2.789, 2.765, 23.553], [2.406, 3.784, 16.601], [5.6, 5.149, 17.996], [6.39, 4.574, 13.324], [2.327, 7.592, 19.03], [1.993, 5.498, 13.482], [9.447, 3.842, 16.232], [0.376, 5.934, 14.13], [3.743, 4.209, 15.608], [3.534, 6.345, 14.687], [6.83, 3.01, 17.877], [0.992, 4.37, 15.888], [8.365, 5.458, 12.158], [2.646, 3.45, 19.96], [5.968, 2.106, 12.763], [0.82, 2.489, 19.375], [9.5, 10.452, 18.361], [7.462, 7.321, 17.02], [10.414, 6.826, 12.881], [0.83, 0.918, 17.846], [2.182, 5.77, 11.311], [8.202, 7.695, 12.16], [7.559, 4.29, 15.402]]}, "structure_after_r2SCAN": {"cell_angstrom": [10.5, 10.5, 29.0], "elements": "O O Si O Si O O O O O Si Si O O O O O O O Si O O Si O O O O O Si O O O O Si O Si O Si O O Si O O O Si O O O Si O Si Si Si Si Si O O O O O O O O O Si Si Si Si O Si O Si Hf O O O Hf Hf O O O O O O Hf Hf O O O O O O O O O O O O O O O Hf Hf O O Hf Hf O O Hf Hf O O O Hf O O Hf Hf Hf O Hf O O O O O Hf O O Hf Hf O Hf O O O O Hf Hf O O Hf Hf V O O O O In V O In O O O In O O O O O In In In O", "tags": "0001001101111000001110110011010100000101011001001011111111001111100000001122122121212221211112212222221121111222212211221121211222112111121211121111111111111111111111", "positions_angstrom": [[3.497, 2.172, 6.116], [4.709, 10.22, 8.443], [0.591, 2.062, 8.478], [7.296, 2.461, 8.933], [2.102, 1.363, 6.126], [1.678, 7.81, 5.018], [0.662, 1.872, 10.078], [2.344, 3.913, 10.328], [9.574, 1.588, 8.134], [8.688, 0.565, 10.34], [7.124, 3.95, 9.418], [9.464, 4.931, 10.943], [6.221, 4.031, 10.731], [1.025, 2.388, 5.461], [9.637, 4.157, 6.209], [4.038, 8.484, 5.67], [7.383, 0.137, 8.085], [5.687, 0.768, 6.276], [4.045, 6.08, 10.506], [5.734, 3.686, 12.219], [10.395, 6.066, 10.162], [10.448, 8.305, 8.751], [4.734, 1.039, 9.454], [8.662, 4.301, 9.737], [1.365, 6.654, 7.399], [8.922, 6.267, 7.83], [8.188, 7.494, 10.043], [2.335, 7.775, 9.691], [2.509, 8.99, 5.776], [9.631, 9.296, 12.144], [2.26, 10.498, 5.251], [3.563, 1.538, 10.454], [4.19, 7.248, 8.047], [8.236, 1.189, 8.953], [9.948, 6.637, 5.483], [6.011, 10.142, 7.417], [7.526, 5.428, 5.789], [4.0, 7.429, 9.674], [5.747, 3.474, 6.191], [4.764, 8.536, 10.599], [4.978, 2.168, 6.731], [8.067, 6.841, 14.057], [10.46, 3.902, 11.649], [4.911, 2.234, 8.374], [9.001, 5.64, 6.338], [6.292, 8.105, 12.841], [5.216, 6.1, 6.151], [1.629, 1.094, 7.675], [0.467, 2.347, 11.61], [0.963, 3.523, 7.838], [4.864, 8.657, 12.252], [9.421, 7.094, 9.134], [6.096, 0.721, 12.097], [3.043, 2.848, 11.288], [7.98, 5.234, 13.716], [4.125, 3.64, 12.225], [3.667, 7.905, 13.004], [1.907, 2.278, 12.33], [6.573, 4.87, 8.244], [2.074, 9.091, 7.329], [7.518, 0.128, 12.588], [5.978, 0.801, 10.477], [9.891, 1.46, 12.423], [4.89, 10.268, 12.587], [8.989, 0.213, 11.88], [6.244, 4.941, 6.637], [4.938, 7.596, 6.679], [1.471, 7.997, 8.324], [6.199, 8.6, 6.951], [1.042, 6.544, 5.8], [1.518, 5.007, 5.516], [0.704, 3.779, 6.236], [8.458, 6.745, 18.288], [5.31, 2.222, 15.827], [6.382, 6.74, 21.853], [9.882, 4.217, 21.664], [6.266, 4.104, 19.424], [8.131, 5.625, 22.146], [8.127, 9.504, 23.599], [4.988, 8.293, 18.774], [6.381, 4.216, 21.662], [9.664, 4.797, 14.025], [2.881, 6.74, 21.855], [7.974, 8.238, 19.557], [4.63, 5.626, 22.145], [1.13, 0.377, 22.131], [8.134, 7.065, 23.666], [2.34, 2.299, 16.456], [9.88, 1.497, 21.845], [3.357, 10.734, 17.866], [9.628, 2.267, 16.96], [8.304, 2.889, 19.694], [2.93, 4.702, 17.833], [4.628, 9.505, 23.603], [4.631, 7.064, 23.669], [4.726, 2.942, 19.446], [6.378, 9.468, 21.65], [4.629, 4.251, 23.615], [9.881, 6.743, 21.844], [4.629, 1.809, 23.66], [9.881, 9.471, 21.648], [6.382, 8.215, 23.236], [6.597, 7.896, 15.098], [4.695, 10.542, 20.116], [2.881, 9.466, 21.649], [5.906, 4.131, 16.067], [10.032, 4.085, 19.55], [10.195, 7.799, 18.334], [8.086, 0.233, 20.009], [1.13, 5.625, 22.144], [9.881, 8.213, 23.231], [1.132, 4.251, 23.616], [1.13, 1.809, 23.662], [6.477, 0.332, 17.912], [2.881, 8.214, 23.236], [2.88, 1.492, 21.844], [0.494, 7.145, 15.225], [8.13, 1.592, 18.229], [9.881, 2.959, 23.244], [6.38, 2.958, 23.242], [4.622, 5.585, 19.997], [4.923, 0.514, 16.641], [8.129, 4.251, 23.618], [5.54, 6.312, 15.273], [2.879, 4.216, 21.66], [3.098, 7.026, 16.41], [1.275, 9.696, 16.682], [4.629, 0.376, 22.13], [1.126, 7.064, 23.666], [6.38, 1.492, 21.848], [9.736, 9.409, 19.542], [4.112, 6.543, 18.282], [8.13, 1.809, 23.664], [3.052, 9.559, 19.438], [1.164, 10.282, 19.843], [9.646, 5.129, 17.801], [1.096, 5.202, 20.073], [1.129, 9.504, 23.602], [1.296, 7.867, 16.983], [8.13, 0.379, 22.13], [5.453, 9.484, 15.548], [8.078, 5.483, 19.904], [6.367, 9.538, 19.547], [2.88, 2.958, 23.24], [2.555, 3.944, 16.291], [5.777, 5.37, 17.746], [6.408, 4.683, 13.303], [2.438, 7.755, 18.764], [2.075, 5.635, 13.243], [9.616, 4.031, 16.032], [0.48, 6.071, 13.904], [3.874, 4.374, 15.275], [3.634, 6.476, 14.462], [6.945, 3.2, 17.602], [1.138, 4.601, 15.647], [8.37, 5.441, 12.027], [2.786, 3.619, 19.662], [6.152, 2.206, 12.702], [0.961, 2.659, 19.084], [9.588, 10.622, 18.044], [7.601, 7.581, 16.753], [10.449, 6.891, 12.619], [0.965, 1.068, 17.567], [2.1, 5.774, 11.062], [8.278, 7.776, 12.072], [7.715, 4.49, 15.262]]}, "run_times": ["melt and quench of 2 cells with the learned potential PET-MAD, 64 runs (166 atoms): 2,128 to 5,548 s each on 4 vCPUs (AMD EPYC, Intel Xeon).", "r²SCAN relaxation, 127 runs (166 atoms): 118 to 1,987 s each on 16 vCPUs (AMD EPYC, Intel Xeon).", "HSE06 single point, 4 runs (166 atoms): 522 to 996 s each on 16 vCPUs (AMD EPYC, Intel Xeon)."]}